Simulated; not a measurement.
{"formula": "SmCoGe2", "space_group": "Cmcm", "property": "electric field gradients and quadrupole couplings", "method": {"name": "r²SCAN", "program": "our DFT code", "known_error": "In our tests on 74 crystals, 83 quadrupole couplings of various elements lay typically 10% from the measured ones, and within 25% four times in five, though small ones can be far off."}, "notes": ["The gradients are for atoms at rest. Vzz is the tensor's principal value of largest size. A coupling is the size of eQVzz/h, for the isotope's tabulated quadrupole moment Q (Stone, IAEA, INDC(NDS)-0833, 2021). A site's number counts its element's sites in the structure's order.", "In our tests on five metals of lanthanides with 4f in the core, each relaxed in both codes, our DFT code's and VASP's gradients at atoms other than the lanthanide and Pt differed by up to a quarter, and small ones and their asymmetries by more.", "Any hyperfine field from the 4f moments of Sm is left out.", "The remaining notes are on the crystal's structure and ground state.", "Sm is calculated as trivalent, with its 4f electrons held in the core, so their moment and levels are left out. Its PAW file is pslibrary's, regenerated with an added f projector that was set by agreement with VASP."], "caution": "Some of these results are doubtful; see the notes after them.", "structure": {"cell": {"a": 4.194, "b": 16.468, "c": 4.171}, "sites": [["Sm", "4c", 0, 0.1091, 0.25], ["Co", "4c", 0, 0.3176, 0.25], ["Ge", "4c", 0, 0.4547, 0.25], ["Ge", "4c", 0, 0.7497, 0.25]], "relaxed_in": "r²SCAN", "starting_structure": "a calculated one from the Materials Project"}, "values": {"sites": {"Sm": {"Vzz_1e21_V_per_m2": null}, "Co": {"Vzz_1e21_V_per_m2": 0.6, "asymmetry": 0.8, "Vzz_axis": "along a", "isotope": "59Co", "quadrupole_coupling_size_MHz": 6.08, "highest_NQR_line_MHz": 1.22}, "Ge1": {"Vzz_1e21_V_per_m2": 8.91, "asymmetry": 0.21, "isotope": "73Ge", "quadrupole_coupling_size_MHz": 42.2, "highest_NQR_line_MHz": 7.01}, "Ge2": {"Vzz_1e21_V_per_m2": -5.53, "asymmetry": 0.3, "isotope": "73Ge", "quadrupole_coupling_size_MHz": 26.2, "highest_NQR_line_MHz": 4.33}}}, "ground_state": {"method": "r²SCAN", "program": "our DFT code", "energy_above_hull_meV_per_atom": 0, "magnetic_order_without_4f_moments": "none"}, "notes_on_the_results": {"notes": ["In 10²¹ V/m², Vzz comes out as +3.56 (asymmetry 0.47) at Sm. That isn't given as a value, since the 4f electrons are frozen as a round shell, which leaves out their own gradient.", "At Co, a coarser mesh of k-points changes the gradient by 9%.", "By Löwdin's projections, Co's d orbitals hold 8.04 electrons, and dxy + dx²−y² − (dxz + dyz)/2 − dz² is +0.01, with z along the axis of Vzz. These counts move charge from anions to cations, so they compare only between sites with like neighbours, and to about 0.03 electron. A positive imbalance makes Vzz more positive, but uneven p orbitals, which aren't counted, often outweigh it.", "At Ge1 and Ge2, a coarser mesh of k-points may change the gradient by up to a quarter, or by 0.04 × 10²¹ V/m² where it is small.", "The remaining notes are on the crystal's structure and ground state.", "Learned potentials relaxed some other structures of this formula and put them higher, and DFT didn't calculate them, so one may still be lower."]}, "run_times": {"this_property": ["Our DFT code, r²SCAN single point with electric field gradients, 2 runs (8 atoms): 15 s (1,296 k-points) and 26 s (2,880 k-points) on 16 vCPUs (AMD EPYC).", "Our DFT code, r²SCAN single point (8 atoms, 576 k-points): 35 s on 4 vCPUs (AMD EPYC).", "Together these used 13 vCPU-minutes."]}}